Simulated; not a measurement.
{"formula": "Bi2In2Te5", "space_group": "P-3m1", "property": "lattice thermal conductivity", "of": {"temperature_K": 300}, "method": {"name": "the phonons' Boltzmann equation with three-phonon, four-phonon and isotope scattering but none by electrons, and wave-like tunnelling between branches, on forces from r²SCAN+rVV10", "program": "The DFT code, phono3py 4.13 and FourPhonon 1.3, with our own scripts for the force constants", "known_error": "In our test on six metals, against the lattice's part in published calculations that have the electrons' scattering, three came within 15% and three were about 2 to 4 times too high, and four carbides and nitrides that we checked for their high values were 4 to 9 times too high."}, "notes": ["The crystal is taken as perfectly ordered, and any mixing of its elements on one kind of site, as in a solid solution, would usually lower the conductivity, and greatly if their masses differ widely.", "The conductivity is a mean over directions, for the perfect lattice as it is at 0 K, whether or not that survives to this temperature.", "The force constants were fitted to the forces in 100 randomly displaced supercells, without the long-range forces of Born charges, which need a gap.", "The strongest bonds set the cubic forces' share, which says little of a loosely held atom.", "The carriers' medians are weighted by the heat that each mode carries, and that of the free path needn't be the product of the other two. These medians follow whichever modes still carry the heat, so more scattering can raise them.", "Branches are counted from the lowest at each wavevector.", "The phonons' mesh has 867 wavevectors, and a listed mode's share of the heat is that of all its equivalent wavevectors together. The modes nearest Γ also stand for the longer waves that the mesh misses, so their shares, and those of the lowest frequencies, depend on the mesh. The four-phonon rates are sampled at random, so the lifetime and share of a mode that is scattered mostly that way can be far off.", "Tunnelling between branches is in the conductivity, and is left out of the shares of the heat and of the medians.", "The grains' walls are taken to scatter every phonon.", "An element's sites are numbered in the order in which the structure lists them.", "The heat capacity and the diffusivity too are the vibrations' alone.", "The supercells' electrons are smeared by 0.2 eV, which weakens any anomaly that comes from the Fermi surface.", "Wavevectors q are in the reciprocal axes of the conventional cell.", "The vibrations are calculated without spin–orbit coupling, which can shift them with such heavy atoms."], "caution": "Some of these results are doubtful; see the notes after them.", "values": {"conductivity_W_per_m_K": 0.56, "conductivity_by_axis_W_per_m_K": {"a": 0.68, "b": 0.68, "c": null}, "isotopically_pure_conductivity_W_per_m_K": 0.56, "conductivity_in_100_nm_grains_W_per_m_K": 0.52, "frequency_below_which_heat_is_carried_in_100_nm_grains_cm-1": {"50%": 36, "90%": 91}, "percent_of_heat_by_the_lowest_three_branches_in_100_nm_grains": 46, "lattice_thermal_diffusivity_mm2_per_s": 0.44, "isochoric_heat_capacity_MJ_per_m3_K": 1.26, "heat_carriers": {"median_free_path_nm": 4.7, "median_speed_km_per_s": 1.0, "median_lifetime_ps": 4.1, "percent_of_heat_capacity_that_carries_half_the_heat": 4.0}, "frequency_below_which_heat_is_carried_cm-1": {"50%": 34, "90%": 88}, "percent_of_heat_by_frequency_cm-1": {"0 to 20": 25, "20 to 40": 37, "40 to 60": 24, "60 to 80": 3, "80 to 100": 5, "100 to 120": 1, "120 to 140": 5, "over 140": 1}, "percent_of_heat_by_branch": {"1": 18, "2": 16, "3": 16, "4": 7, "5": 6, "6": 6, "7 to 27": 31}, "modes_that_carry_the_most_heat": [{"branch": 3, "at": "q = (1/17, 0, 0)", "equivalent_wavevectors": 6, "frequency_cm-1": 14, "speed_km_per_s": 2.6, "lifetime_ps": 15, "percent_of_heat": 3.6}, {"branch": 2, "at": "q = (0, 1/17, 1/3)", "equivalent_wavevectors": 6, "frequency_cm-1": 12, "speed_km_per_s": 1.5, "lifetime_ps": 31, "percent_of_heat": 2.7}, {"branch": 3, "at": "q = (0, 0, 1/3)", "equivalent_wavevectors": 2, "frequency_cm-1": 16, "speed_km_per_s": 2.2, "lifetime_ps": 28, "percent_of_heat": 2.3}, {"branch": 1, "at": "q = (0, 1/17, 1/3)", "equivalent_wavevectors": 6, "frequency_cm-1": 9, "speed_km_per_s": 1.2, "lifetime_ps": 30, "percent_of_heat": 1.5}, {"branch": 1, "at": "q = (1/17, 1/17, 0)", "equivalent_wavevectors": 6, "frequency_cm-1": 10, "speed_km_per_s": 1.2, "lifetime_ps": 35, "percent_of_heat": 1.4}, {"branch": 2, "at": "q = (1/17, 1/17, 1/3)", "equivalent_wavevectors": 12, "frequency_cm-1": 14, "speed_km_per_s": 1.5, "lifetime_ps": 10, "percent_of_heat": 1.2}, {"branch": 1, "at": "q = (1/17, 0, 1/3)", "equivalent_wavevectors": 6, "frequency_cm-1": 10, "speed_km_per_s": 1.4, "lifetime_ps": 16, "percent_of_heat": 1.2}, {"branch": 1, "at": "q = (1/17, 0, 0)", "equivalent_wavevectors": 6, "frequency_cm-1": 5, "speed_km_per_s": 1.7, "lifetime_ps": 9.8, "percent_of_heat": 1.0}], "heat_capacity_weighted_anharmonic_linewidth_percent_of_frequency": 3.8, "that_linewidth_without_four_phonon_scattering_percent": 2.5, "cubic_forces_at_classical_thermal_displacements_percent_of_harmonic": 26, "four_phonon_percent_of_heat_carrying_phonons_scattering": 26, "tunnelling_percent_of_conductivity": 19}, "structure": {"cell": {"a": 4.334, "c": 17.967}, "sites": [["Bi", "2d", "1/3", "2/3", 0.1151], ["In", "2c", 0, 0, 0.3381], ["Te", "1a", 0, 0, 0], ["Te", "2d", "1/3", "2/3", 0.4174], ["Te", "2d", "1/3", "2/3", 0.7823]], "relaxed_in": "r²SCAN+rVV10", "starting_structure": "a calculated one from the Alexandria database"}, "ground_state": {"method": "r²SCAN+rVV10", "program": "dft", "energy_above_hull_meV_per_atom": 74, "magnetic_order": "none"}, "notes_on_the_results": {"notes": ["The lowest value by direction isn't settled, since much of it is tunnelling between modes, which this method overestimates across weakly bound layers or chains. So only the highest counts as a value.", "In r²SCAN+rVV10 the crystal has no gap, or one of under 0.1 eV. Heat that electrons carry, which is most of a good metal's, is left out, and so is their scattering of phonons. In our test, InAs, InSb and black phosphorus, whose calculated gaps are under 0.1 eV, came within 13% of their measured conductivities. Cu, TiC and θ-TaN came within 15% of the lattice's part in published calculations that have that scattering, but W was 4 times as high. Al was about 2 to 3.5 times as high as published even without it. TiN, HfN, TaC and NbC, which were checked for their high values, were 4 to 9 times as high as published lattice parts.", "The conductivity would be 36% higher without four-phonon scattering, and 3% lower in the relaxation-time approximation.", "Our own correction for the longest sound waves, which phono3py's mesh samples poorly, gives 6% of the conductivity.", "Tunnelling isn't calculated again for the mean values without four-phonon scattering, with one isotope of each element and in grains, but is held at 0.11 W/(m K).", "By the fitted force constants, the lowest optical mode at Γ is 26 cm⁻¹, moving the atoms mostly perpendicular to c, with 50% of its kinetic energy on In and 47% on Te (46% on Te2); and the lowest mode of the waves that double the cell, at A, is 11 cm⁻¹, moving the atoms mostly perpendicular to c, with 46% of its kinetic energy on Te (24% on Te3 and 12% on Te1), 43% on Bi and 10% on In. Under 40 cm⁻¹ the fit can be off by tens of cm⁻¹, and can hide a weak instability.", "In its harmonic spectrum, by frozen waves, a mode at Γ or on the zone's boundary is too soft, beside the calculation's noise, to be sure of its frequency or that it's real."]}, "run_times": {"this_property": ["Drawing of randomly displaced supercells: 1 s on 4 vCPUs (Intel Xeon).", "r²SCAN+rVV10 single point, 104 runs: from 15 s (27 atoms, 32 k-points) to 75 s (45 atoms, 24 k-points) on 16 vCPUs (AMD EPYC), summing to 69 min.", "phono3py and FourPhonon, phonon Boltzmann transport with three-phonon scattering and randomly sampled four-phonon processes, after a fit of force constants to given forces (9 atoms, 867 three-phonon q-points): 2.5 min on 16 vCPUs (Intel Xeon).", "Together these used 19 vCPU-hours."]}}